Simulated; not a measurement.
{"material": "amorphous La₅₅Si₄₅ oxide", "nominal_atomic_percent": {"La": 20.18, "O": 63.3, "Si": 16.51}, "how_its_cells_were_made": "The learned potential PET-MAD-S 1.6 cooled 6 melts of about 99 atoms (starting temperature 3600 to 4100 K) at 80 to 91 K/ps, with its pressure corrected to DFT's, to 45% of their starting temperature, and then to 300 K in a few ps. VASP, in r²SCAN+rVV10 without spin, then relaxed each glass's atoms and volume at 0 K. Springs kept the hot anions from pairing. So fast a quench leaves more disorder than a real glass has, and the composition may really crystallise or unmix.", "cells": 6, "density": {"method": "The volume that VASP's r²SCAN+rVV10 gave after the learned potential's quench.", "known_error": "It was 4% from the measured density (root mean square) in 45 oxide glasses and dense films.", "g_per_cm3": 4.84}, "thermal_conductivity": {"method": "Calculated by the harmonic theory of Allen and Feldman, in r²SCAN+rVV10 without spin, by our plane-wave PAW DFT code. That relaxed each cell's atoms again at its volume, to 0.003 eV/Å, and found its force constants by perturbation theory, at 500 eV and Γ. They were interpolated to 4×4×4 wavevectors, with the long-ranged forces of the Born charges. A mode's diffusivity sums its couplings to the others by the heat flux, and we gave that sum's delta function a Gaussian's standard deviation of 1.1 meV, which is four spacings of the lower half of the modes. The modes have Bose–Einstein statistics, and the structure is frozen at every temperature. Anharmonicity, the long free paths of sound waves, any electrons' heat and a film's interfaces are left out.", "known_error": "It usually reads low, and it failed its check on films. For about 55 bulk oxide glasses at room temperature, it gave a median 0.8 of the measured value, and 0.65 to 1.1 for eight in ten. About a quarter of those were measured as diffusivities, which we multiplied by our own heat capacities. For 19 oxide and nitride films the median was 0.8 too, but that range was 0.5 to 1.6, and it predicted the changes between one laboratory's films no better than assuming none. In–Zn and In–Ga–Zn oxides read 0.45 to 0.75, and no oxide of Hf or Zr could be checked. Other temperatures are nearly unchecked, and the cold values can be much lower still, as Si₃N₄'s was at 100 K.", "numerical_tests": "In tests on three to fourteen oxide cells each, other k-points, a higher cutoff or HSE06 moved the value at 300 K by under 2%. Twice the atoms moved Al₂O₃'s by 2%, and SiO₂'s by −1 ± 8%. VASP's force constants, with our own sum, agreed within 3% in two cells.", "cautions": ["Some of these results are doubtful; see the notes after them."], "at_300_k_w_per_m_k": 0.616, "its_standard_error_over_the_cells": 0.01, "by_cell_at_300_k_w_per_m_k": {"1": 0.592, "2": 0.586, "3": 0.659, "4": 0.63, "5": 0.612, "6": 0.615}, "thermal_diffusivity_at_300_k_mm2_per_s": 0.304, "by_temperature_w_per_m_k": {"100 K": 0.355, "150 K": 0.46, "200 K": 0.531, "250 K": 0.58, "300 K": 0.616, "400 K": 0.662, "500 K": 0.69, "600 K": 0.707}, "notes_on_the_results": {"cautions": ["In cells 3 and 6, some interpolated modes away from Γ are imaginary, and are left out."]}}, "minimum_thermal_conductivity": {"method": "Cahill and Pohl's formula, for comparison, with the speeds of sound from Voigt's averages of VASP's r²SCAN+rVV10 elastic constants. For those a learned potential proposed how the ions follow a strain.", "known_error": "For about 75 oxides and nitrides, the value at 300 K was a median 1.0 times the measured one, and 0.7 to 1.6 for eight in ten. Such cells' Young's moduli average about a fifth under the measured ones, so the speeds are probably a tenth low.", "longitudinal_and_transverse_speeds_km_per_s": [4.57, 2.32], "at_300_k_w_per_m_k": 0.78, "at_high_temperature_w_per_m_k": 0.85}, "thermodynamics": {"method": "Our harmonic sums over the same r²SCAN+rVV10 modes of our DFT code, at constant volume.", "known_error": "They weren't checked against measurements. They leave out anharmonicity, expansion, the glass transition and the configurational entropy.", "heat_capacity_j_per_g_k": {"100 K": 0.193, "150 K": 0.275, "200 K": 0.336, "250 K": 0.382, "300 K": 0.418, "400 K": 0.469, "500 K": 0.501, "600 K": 0.522}, "vibrational_entropy_at_300_k_j_per_k_and_mole_of_atoms": 20.5, "zero_point_energy_mev_per_atom": 76.0}, "vibrations": {"method": "Our sums over the same harmonic r²SCAN+rVV10 modes and Allen–Feldman diffusivities of our DFT code, with the cells pooled. A participation ratio is 1 where all atoms share a mode's energy equally.", "known_error": "They weren't checked against measurements. In four cells of various glasses, VASP's wavenumbers agreed within about 5 cm⁻¹ (root mean square). So small a cell describes the lowest band poorly, and overstates a localised mode's participation ratio.", "columns": ["per cent of the modes", "their mean diffusivity in mm²/s", "per cent of the conductivity at 300 K", "their mean participation ratio at Γ", "per cent of the infrared intensity at Γ, by the Born charges of every cell"], "by_wavenumber_per_cm": {"0 to 100": [11.5, 0.535, 28.0, 0.22, 1.6], "100 to 200": [19.7, 0.338, 29.2, 0.36, 10.6], "200 to 300": [15.7, 0.238, 15.2, 0.38, 14.4], "300 to 400": [11.8, 0.248, 10.6, 0.3, 8.8], "400 to 500": [11.1, 0.277, 9.7, 0.37, 11.3], "500 to 600": [8.1, 0.204, 4.5, 0.33, 4.7], "600 to 700": [1.8, 0.026, 0.1, 0.11, 1.1], "700 to 800": [2.0, 0.025, 0.1, 0.08, 2.2], "800 to 900": [6.2, 0.072, 0.6, 0.11, 15.2], "900 to 1000": [8.2, 0.154, 1.3, 0.15, 20.9], "1000 to 1100": [3.6, 0.219, 0.6, 0.11, 8.4], "1100 to 1200": [0.2, 0.051, 0.0, 0.02, 0.7]}}, "dielectric_response": {"method": "Perturbation theory in r²SCAN+rVV10 by our DFT code, on a shifted 2×2×2 mesh, with the ions' part from the harmonic modes at Γ. One soft mode can dominate that part in a cell, so these are medians over every cell.", "known_error": "These weren't themselves checked against measurements. In 356 oxide cells both constants were a median 2% above those of a method in VASP, whose static constant erred by about 25% against measured oxides. That one was 1.6 to 1.8 times too high for five of nine films with much La or Zr, and only 0.4 to 0.6 of the four highest measured constants, those of Nb₂O₅, SrTa₂O₆, LaLuO₃ and a bismuth borate.", "electronic_dielectric_constant": 3.39, "static_dielectric_constant": 16.5, "mean_born_charges_e": {"La": 4.04, "O": -2.11, "Si": 3.15}}, "run_times": ["r²SCAN+rVV10 relaxation, perturbation theory with a field and Allen–Feldman sums in our DFT code, 6 runs (98 to 101 atoms): 503 to 676 s each on 16 vCPUs (AMD EPYC)."]}